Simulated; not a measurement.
{"formula": "Ag2HgGeTe2Se2", "space_group": "C2", "property": "piezoelectric response", "method": {"name": "r²SCAN+rVV10, from the Berry phases and stresses of strained cells, the Born charges and the vibrations at Γ, at 0 K, with the response to a field in r²SCAN", "program": "dft", "known_error": "In our tests of r²SCAN on three crystals like wurtzite, d₃₃ was 2 to 20% from the measured one, and a soft crystal's coefficients, or those whose electrons' and atoms' parts largely cancel, can be much further off."}, "notes": ["The coefficients are the independent ones of one domain, in Voigt's notation, with x along a and y in the plane of a and b. e is for a held strain, and d for a free crystal. Both change sign in the inverted crystal.", "The values leave out spin–orbit coupling.", "The remaining notes are on the crystal's structure and ground state.", "The ground state's two gaps alone don't show whether spin–orbit coupling has inverted the bands.", "r²SCAN+rVV10 puts Cu's and Ag's filled d levels too high, so such a compound's gap is typically 0.6 to 1.1 eV too narrow, and can close."], "caution": "Some of these results are doubtful; see the notes after them.", "structure": {"cell": {"a": 13.499, "b": 6.108, "c": 6.079, "beta": 115.28}, "sites": [["Ag", "4c", 0.2451, 0, 0.2891], ["Hg", "2a", 0, 0.4065, 0], ["Ge", "2b", 0, 0.9214, 0.5], ["Te", "4c", 0.1357, 0.1824, 0.8364], ["Se", "4c", 0.1112, 0.7208, 0.3556]], "relaxed_in": "r²SCAN+rVV10", "starting_structure": "a calculated one from the Open Quantum Materials Database"}, "values": {"largest_longitudinal_e_C_per_m2": null, "largest_longitudinal_d_pC_per_N": null, "largest_shear_d_pC_per_N": null, "size_of_hydrostatic_d_pC_per_N": null, "largest_longitudinal_g_mV_m_per_N": null, "largest_thickness_coupling_k2_percent": null, "largest_shear_thickness_coupling_k2_percent": null, "largest_clamped_film_e31f_C_per_m2": null, "largest_harvesting_figure_GPa": null, "e_C_per_m2": null, "d_pC_per_N": null}, "ground_state": {"method": "r²SCAN+rVV10", "program": "dft", "energy_above_hull_meV_per_atom": 32, "magnetic_order": "none"}, "notes_on_the_results": {"notes": ["The numbers that follow are only as calculated, and are too unsure to count as results. In r²SCAN+rVV10 the least direct gap is only 0.23 eV, under our limit of 0.3 eV, below which the response to a field may not be converged.", "Piezoelectric stress coefficients, with x along a and y in the plane of a and b: e₁₄ = 0.02, e₁₆ = −0.21, e₂₁ = 0.08, e₂₂ = 0.17, e₂₃ = 0.41, e₂₅ = 0.21, e₃₄ = −0.49 and e₃₆ = 0.28 C/m². Strain coefficients, for a free crystal, as calculated but too unsure to count: d₁₄ = 1.9, d₁₆ = −11.1, d₂₁ = 2.1, d₂₂ = −1.3, d₂₃ = 5.1, d₂₅ = 17.1, d₃₄ = −32.8 and d₃₆ = 15.9 pC/N.", "Elastic constants, with the atoms free and no field: C₁₁ = 42.3, C₁₂ = 24.1, C₁₃ = 20.6, C₂₂ = 44.9, C₂₃ = 31.6, C₃₃ = 57.6, C₄₄ = 15.3, C₅₅ = 11.1, C₆₆ = 18.8, C₁₅ = −5.1, C₂₅ = 0.7, C₃₅ = 6.6 and C₄₆ = 0.5 GPa.", "The longitudinal e is largest in size along (x, y, z) = (−0.53, −0.53, 0.66), at +0.35 C/m². Of that, −0.28 comes from the electrons with the atoms held, and +0.63 from the atoms' shifts.", "A plate's most nearly longitudinal thickness vibration has a coupling k² of up to 1.7%, with the plate's normal along (x, y, z) = (−0.58, 0.46, 0.68). Along it, the static permittivity with the cell held is 17.9, and the stiffness against stretching is 50 GPa. A shear thickness vibration's k² is up to 10.6%, with the normal along (x, y, z) = (−0.47, 0.00, 0.88). Its motion is along (x, y, z) = (0.00, 1.00, 0.00), with an e of 0.56 C/m² in size and a stiffness at zero field of 15.7 GPa. The static permittivity along that normal is 18.9.", "In a film that its substrate holds in the plane, the transverse coefficient e₃₁,f, which is the charge on its faces for a stretch in the plane, is up to 0.64 C/m² in size, with the film's normal along (x, y, z) = (−0.32, 0.68, 0.66). With that normal, e₃₁,f is +0.64 C/m² for a stretch along (x, y, z) = (0.06, 0.71, −0.70), against +0.32 for one across that. Of the +0.64, +0.22 comes from the electrons with the atoms held, and +0.42 from the atoms' shifts, to which the vibration at 18 cm⁻¹ (48% Hg, 26% Ag and 18% Te, by kinetic energy) gives +0.23. The harvesting figure e₃₁,f²/ε is up to 2.3 GPa, with the normal along (x, y, z) = (−0.44, 0.66, 0.61), where e₃₁,f is 0.63 C/m² in size and the film's relative permittivity is 19.1.", "In size, the largest longitudinal d is 14.9 pC/N, along (x, y, z) = (−0.42, 0.59, 0.69). The largest voltage coefficient g of a plate with electrodes on its faces, which is d over the free crystal's permittivity, both along its normal, is 83.3 mV m/N, along (x, y, z) = (−0.51, 0.58, 0.63). The largest shear coefficient of any cut is 36.0 pC/N in size, with the field along (x, y, z) = (−0.34, 0.00, 0.94), and the shear in a plane that contains the field. The hydrostatic coefficient is too unsure to count as a result, since a small error in the forces would change it by more than a quarter. For a field along the polar axis, in whichever sense gives the larger result, the least of the three principal strain coefficients is −5.1 pC/N.", "Those oversensitive figures came out as follows: the hydrostatic coefficient 5.9 pC/N.", "The remaining notes are on the crystal's structure and ground state.", "The crystal's relaxation moved far from the starting structure."]}, "run_times": {"this_property": ["r²SCAN+rVV10 finite-difference Γ-point phonons with their ground state, 2 runs (8 atoms): 4.4 min (200 k-points) and 14 min (720 k-points) on 16 vCPUs (AMD EPYC).", "r²SCAN DFPT permittivity and Born charges with their ground state (8 atoms, 200 k-points, 10×10×10 k-mesh for the density and further k-points of its own for the field's response): 3.3 min on 16 vCPUs (AMD EPYC).", "r²SCAN+rVV10 single point with Berry-phase polarisation, 9 runs (8 atoms, 8×8×8 k-mesh): 87 s to 2.5 min each on 16 vCPUs (AMD EPYC), summing to 17 min.", "Together these used 10 vCPU-hours."]}}